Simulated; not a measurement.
{"formula": "MnTiTe4", "space_group": "P2/m", "property": "magnetic ground state among collinear orders", "method": {"name": "r²SCAN+rVV10", "program": "dft", "known_error": "On metals of V to Ni other than oxides and halides in our tests, it told rightly whether a magnet has a net moment or is an antiferromagnet in 82 of 96, made strong magnets' net moments 14% too large on average, and gave moments to 13 of 22 that have no magnetic order. Its competing phases and elements may have used any of our builds. Put on one zero, their energies agreed within 0.13 meV per atom in nine of ten, but about one magnetic run in fifty ended in another state."}, "notes": ["The moments are spins alone, and a site's is that within a sphere whose radius is about 0.4 of its atom's shortest bond.", "A label such as Te1 counts that element's sites, in the structure's order.", "The values with spin–orbit coupling rest on a further run, with no atom moved and the spins started along c. All the others leave it out.", "The polarisation is averaged over about 0.1 eV.", "Moments that are too large can reverse the polarisation's sign, as they do in iron.", "In our tests, without rVV10, r²SCAN made most magnetic metals' net moments too large, a few by over half. A weak moment can be several times too large, and even a large one may not be real."], "caution": "Some of these results are doubtful; see the notes after them.", "values": {"magnetic_order": "ferromagnetic", "kind_of_order_is_decided_in_this_method": true, "net_moment_μB_per_formula_unit": 3.3, "magnetisation_T": 0.23, "site_moments_μB": {"Mn": 3.66, "Ti": 0.14, "Te1": -0.08, "Te2": -0.12}, "spin_polarisation_at_fermi_level_percent": 62, "with_spin_orbit": {"sizes_of_spin_moments_μB": {"Mn": 3.69, "Ti": 0.17}, "net_spin_moment_μB_per_formula_unit": 3.42}, "without_it_on_the_same_k_points": {"sizes_of_spin_moments_μB": {"Mn": 3.67, "Ti": 0.15}, "net_spin_moment_μB_per_formula_unit": 3.32}, "list_of_orders": [{"order": "parallel spins", "energy_meV_per_magnetic_atom": 0}, {"order": "spins opposed in none of the Mn–Mn pairs at 3.82 Å, none at 6.52 Å and half at 7.00 Å", "energy_meV_per_magnetic_atom": 11.8}, {"order": "spins opposed in none of the Mn–Mn pairs at 3.82 Å, none at 6.52 Å and all at 7.00 Å", "energy_meV_per_magnetic_atom": 25}, {"order": "spins opposed in all of the Mn–Mn pairs at 3.82 Å, all at 6.52 Å and all at 7.00 Å", "energy_meV_per_magnetic_atom": 35}]}, "structure": {"cell": {"a": 6.547, "b": 3.799, "c": 7.017, "beta": 107.89}, "sites": [["Mn", "1a", 0, 0, 0], ["Ti", "1e", 0.5, 0.5, 0], ["Te", "2m", 0.2482, 0, 0.7499], ["Te", "2n", 0.2445, 0.5, 0.246]], "relaxed_in": "r²SCAN+rVV10", "starting_structure": "a calculated one from the Alexandria database"}, "ground_state": {"method": "r²SCAN+rVV10", "program": "dft", "energy_above_hull_meV_per_atom": 32}, "notes_on_the_results": {"notes": ["By their coarse meshes of k-points, the list's energies can be several meV off.", "Another structure of this formula, one built by analogy with a form of TiTaTe₄, in space group P-3m1, lies 19 meV per atom below the crystal.", "This is the lowest state found from 13 collinear starts. The list's distances and energies, per Mn, are from rougher runs with fewer k-points, on the structure relaxed from parallel spins. With the two compared states relaxed and with the full k-points, the best other state of short period (spins opposed in none of the pairs at 3.82 Å, none at 6.52 Å and all at 7.00 Å) lies 19.9 meV per Mn higher. An order that turns over less often, as with two layers up and two down, or unevenly, as with one spin in four, lies closer to parallel spins, at +11.0 meV per Mn with the full k-points, but isn't counted as the best other state. The list leaves out further states, from +56 up."]}}